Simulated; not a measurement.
{"formula": "PaTcSiH2", "space_group": "Cmcm", "property": "relaxed structure and formation energy", "method": {"name": "r²SCAN", "program": "dft", "known_error": "On compounds of Pa to Cm in our tests, with or without rVV10, it missed over 50 measured formation enthalpies by 0.07 to 0.08 eV per atom and 147 volumes by 2.2% on average. Its competing phases and elements may have used any of our builds. Put on one zero, their energies agreed within 0.13 meV per atom in nine of ten, but about one magnetic run in fifty ended in another state."}, "notes": ["A learned potential took the relaxation's first steps, and DFT finished it. No distortion of lower symmetry was looked for, except any that an order of spins or orbitals brings, so the crystal may be unstable against one.", "The values with spin–orbit coupling rest on a further run, with no atom moved. All the others leave it out. With Pa to Cm we haven't tested the coupling's effect on the formation energy against measurement, and it can differ much between functionals and between programs.", "The hull is built from a list of measured and predicted phases of these elements, in the same method. Most of those were relaxed by a learned potential and then loosely by DFT, which in a few left the potential's cell as it was.", "In our tests the cohesive energies of 22 transition metals missed by 0.4 eV per atom on average, and a compound carries its elements' errors in proportion.", "In our tests the cohesive energies of Th to Cm missed by up to 1 eV per atom.", "The density takes Tc's mass number as 98.", "The states at the Fermi level are averaged over about 0.1 eV.", "The formation energy leaves out zero-point energy, which matters with so much hydrogen.", "Our list of phases has no other structure of this formula, so none was compared.", "Few compounds of Pa have been made, so a missing competing phase is likelier than usual.", "DFT can miss strong correlation in the 5f bands of protactinium, so the real states at the Fermi level may be quite different."], "structure": {"cell": {"a": 4.023, "b": 10.129, "c": 5.809}, "sites": [["Pa", "4c", 0, 0.293, 0.25], ["Tc", "4a", 0, 0, 0], ["Si", "4c", 0, 0.5799, 0.25], ["H", "8f", 0, 0.1696, 0.5724]], "relaxed_in": "r²SCAN", "before_relaxation": {"source": "a calculated one from the Alexandria database", "space_group": "Cmcm", "cell": {"a": 4.024, "b": 10.174, "c": 5.813}, "sites": [["Pa", "4c", 0, 0.2943, 0.25], ["Tc", "4a", 0, 0, 0], ["Si", "4c", 0, 0.5817, 0.25], ["H", "8f", 0, 0.1706, 0.5728]]}}, "values": {"formation_energy_eV_per_atom": -0.521, "energy_above_hull_meV_per_atom": 26, "cohesive_energy_eV_per_atom": 4.92, "band_gap_eV": 0.0, "states_at_fermi_level_per_eV_per_atom": 0.57, "unenhanced_sommerfeld_coefficient_mJ_per_K2_per_mol_of_atoms": 1.34, "density_g_per_cm3": 10.07, "volume_Å3_per_atom": 11.84, "magnetic_order": "none", "formation_energy_with_spin_orbit_eV_per_atom": -0.536, "band_gap_with_spin_orbit_eV": 0.0, "states_at_fermi_level_with_spin_orbit_per_eV_per_atom": 0.56, "dimensions_of_bonding": 3, "is_polar": false, "nearest_neighbours_Å": {"Tc–H": 1.77, "Pa–H": 2.25, "Tc–Si": 2.61}, "neighbours": {"Pa": "6 H (2 at 2.25 and 4 at 2.29 Å), 5 Si (1 at 2.91, 2 at 2.95 and 2 at 3.18 Å), 6 Tc (4 at 3.25 and 2 at 3.30 Å) and 4 Pa at 3.64 Å", "Tc": "2 H at 1.77 Å (180° apart), 4 Si at 2.61 Å, 2 Tc at 2.90 Å and 6 Pa (4 at 3.25 and 2 at 3.30 Å)", "Si": "4 Tc at 2.61 Å and 5 Pa (1 at 2.91, 2 at 2.95 and 2 at 3.18 Å)", "H": "1 Tc at 1.77 Å and 3 Pa (1 at 2.25 and 2 at 2.29 Å)"}, "shortest_distances_of_other_pairs_Å": {"Si–Si": 3.33}, "lowest_mixture_of_other_formulas": [{"formula": "Pa4H15", "space_group": "I-43d", "share_of_atoms": 0.507, "formation_energy_eV_per_atom": -0.402, "structure_is_by_analogy": true}, {"formula": "Pa4Tc7Si6", "space_group": "Im-3m", "share_of_atoms": 0.397, "formation_energy_eV_per_atom": -0.728, "structure_is_by_analogy": true}, {"formula": "Tc4Si7", "space_group": "Cm", "share_of_atoms": 0.086, "formation_energy_eV_per_atom": -0.57, "structure_is_by_analogy": true}, {"formula": "TcSi", "space_group": "P2_13", "share_of_atoms": 0.011, "formation_energy_eV_per_atom": -0.523, "structure_is_from": "the Materials Project"}], "energy_above_that_mixture_meV_per_atom": 26}, "notes_on_the_results": {"notes": ["Through its 6 H, Pa shares edges with 6 Pa. That count leaves out Tc and Si.", "The formation energy is relative to tetragonal Pa, hcp Tc, diamond Si and H₂ molecules.", "Technetium and protactinium have no stable isotopes, so this crystal is radioactive.", "No lower state came from starting with parallel or opposed spins. The first, coarse run had moments, which died in the relaxation."]}, "run_times": {"relaxation_and_ground_state": ["The learned potential PET-MAD, first guess at the structure, which DFT may not use (10 atoms): 12 s on 4 vCPUs (AMD EPYC).", "r²SCAN single point, 8 runs (10 atoms): from 11 s (288 k-points, light settings) to 32 s (750 k-points) on 4 vCPUs (Intel Xeon), summing to 2.9 min.", "r²SCAN single point, 4 runs (20 atoms, spin-polarised, light settings): from 13 s (150 k-points) to 27 s (144 k-points) on 16 vCPUs (Intel Xeon), summing to 78 s.", "r²SCAN relaxation, 2 runs (10 atoms, 320 k-points, spin-polarised, 8 steps): 22 to 25 s each on 16 vCPUs (Intel Xeon).", "r²SCAN single point with band energies (10 atoms, 384 k-points, bands at 330 k-points): 13 s on 16 vCPUs (Intel Xeon).", "r²SCAN single point with density of states (10 atoms, 162 k-points, 1,296-point k-mesh for the density of states): 6 s on 16 vCPUs (Intel Xeon).", "r²SCAN+SOC single point with density of states (10 atoms, 162 k-points, 1,296-point k-mesh for the density of states): 19 s on 16 vCPUs (Intel Xeon).", "Together these used 56 vCPU-minutes."]}}